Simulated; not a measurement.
{"step": "Al(C2H5)(EtCp)* → Al(EtCp)* + C2H5*", "abbreviations": {"EtCp": "ethylcyclopentadienyl, C7H9"}, "face": "NiAl(100)", "about": "Part of a network of reactions for the thermal atomic layer deposition of NiAl on itself. The slab was cut from the crystal at rev-vdW-DF2's lattice (a = 2.881 Å), and is 8.6 Å thick, with its lowest 57% of atoms held and Al outermost. In rev-vdW-DF2 its surface energy is 26% above that of the lowest face that was tried, (110), at chemical potentials midway between those of the film's equilibria with its two neighbouring solids. In rev-vdW-DF2's tests of this slab with Cl, CO and an adatom, a finer k-mesh than the energies' moved an energy of adsorption by up to 0.02 eV (1.4%), a wider cell (where the site was the same) by 0.007 eV (0.4%), and more held layers by 0.03 eV (1.9%), where the percentages are of those energies' mean size.", "method": "Plane-wave PAW DFT in our DFT code. rev-vdW-DF2 made the structures and vibrations, from starts that learned potentials proposed, and r²SCAN+rVV10, optB88-vdW and RPBE are single points on those structures. optB88-vdW is close kin to rev-vdW-DF2, so their agreement shows little, and RPBE has no dispersion, so it binds large fragments too weakly. A star marks what is adsorbed. Each fragment is alone in its cell on a clean face, where a film that grows is crowded and rough. Energies are electronic, with no zero-point energy unless they say so. The slab is Al72Ni54, with its lowest 72 atoms held, in a cell of 1.49 nm² by 27.5 Å, with a dipole correction. Its k-mesh is 2×2 shifted for structures and 3×3 shifted for energies, which are extrapolated from a Gaussian smearing of 0.2 eV. Each energy had a search for lower electronic states. rev-vdW-DF2's also tested for a magnet, and the other methods have spin only where it found one. Wavenumbers are with the slab held still, so by the reduced mass the stretch of a bond to one of its atoms is too low, by up to about half where that atom is much the lighter. Reactants and products are each at their lowest found, and apart, from runs that aren't among those timed here. Atoms count as bonded within 1.22 times the sum of their covalent radii plus 0.1 Å, and hollows of different stacking aren't told apart.", "search": "The learned potential PET-MAD began 18 scans and 40 guesses with the bonds half made, and refined the lowest, which it also tried at 24 other places. Another learned potential climbed from 32 copies of the lowest tops. DFT tried 2 of the lowest paths, and a lower one may exist. Moves between sites and conformers are taken to be faster than the step. One calculator jumped between all these structures, which is the likely cause of any warning on its trajectory's energy.", "known_errors": ["Against 15 barriers of small molecules on Ru, Rh, Ir and NiAl, derived from measurements (three are those of functionals that match molecular beams, one of them RPBE), the mean absolute error was 0.41 eV (46% of the mean size) in rev-vdW-DF2, 0.50 (55%) in r²SCAN+rVV10, 0.35 (39%) in optB88-vdW and 0.16 (18%) in RPBE. On average rev-vdW-DF2 put the 7 from the gas 0.56 eV (77%) too low, the 5 splittings on the surface 0.29 eV (31%) too low and the 3 recombinations 0.28 eV (22%) too high. In rev-vdW-DF2, 29 differences between them of over 0.2 eV (0.87 on average) were 58% off, and 86% had the right sign. So rev-vdW-DF2 missed our pass mark (0.2 eV and 25%, with differences under 50% off and 85% right in sign). RPBE met it. Trends between faces are barely tested. No measured case had a halogen, a precursor or a large ligand, or was on Mo or a silicide.", "In all 26 whole reactions that were checked against tabulated enthalpies (of metal halides, carbonyls and RuO₄), all four methods put the way from the gaseous precursor to the film too far uphill, by a mean 1.6 to 1.9 eV a molecule (47% to 57% of the mean size). Their spread doesn't show this error, and how it's shared among the steps is unknown.", "A random 162 steps were searched again on PET-MAD alone, about three times as hard and from another seed. In rev-vdW-DF2 its top was over 0.1 eV lower (about 14% of a typical barrier) in 24, and that much higher in 11. Only 10 of the lower ones were converged saddles that lead to the products, and those were at most 0.5 eV lower.", "As a test of the program alone, VASP made r²SCAN+rVV10 single points on the same structures for 1099 steps of smaller fragments without spin. Its barriers differed from our DFT code's by a mean 0.004 eV (0.6% of their mean size), and by at most 0.03."], "outcome": "The top is a saddle that was converged on DFT's forces, with a negative curvature along its mode. DFT relaxations from its two sides gave the structures before and after it. Those could stop at 0.05 eV/Å, so either may be a shelf and no true minimum. The saddle's mode hardly changes the reacting Al–C distance, so it's mainly another motion, such as a turn, a slide or an approach to the slab.", "top_above_the_reactants_eV": {"rev-vdW-DF2": 0.56, "r²SCAN+rVV10": 0.4, "optB88-vdW": 0.67, "RPBE": 0.85, "range": "0.45 eV, 73% of their mean size (0.27 eV without RPBE)"}, "reaction_energy_eV": {"rev-vdW-DF2": -0.41, "r²SCAN+rVV10": -0.44, "optB88-vdW": -0.39, "RPBE": -0.24, "range": "0.20 eV, 54% of their mean size (0.05 eV without RPBE)", "signs": "agree"}, "rates": {"about": "By transition-state theory, at kT/h over the highest in free energy of the top and the two sides, with no tunnelling, diffusion or count of equivalent paths. Where two fragments meet, a constant is per site, and is to be multiplied by both coverages. The adsorbate's atoms vibrate harmonically on a rigid slab, with imaginary modes and those under 50 cm⁻¹ raised to that, which understates the entropy of what is loosely bound.", "°C": [200, 300, 400], "forward": {"rev-vdW-DF2_zero_point_change_to_the_top_eV": -0.04, "rev-vdW-DF2_prefactor_over_the_top_at_300_°C_per_s": "7.1e+11", "log10_rate_constant_per_s": {"rev-vdW-DF2": [6.3, 7.3, 8.0], "r²SCAN+rVV10": [8.0, 8.7, 9.2], "optB88-vdW": [5.1, 6.3, 7.2], "RPBE": [3.2, 4.7, 5.8], "range": [4.8, 4.0, 3.4], "range_without_RPBE": [2.9, 2.4, 2.0]}}, "backward": {"rev-vdW-DF2_zero_point_change_to_the_top_eV": -0.04, "rev-vdW-DF2_prefactor_over_the_top_at_300_°C_per_s": "1.4e+12", "log10_rate_constant_per_s": {"rev-vdW-DF2": [2.2, 3.9, 5.2], "r²SCAN+rVV10": [3.6, 5.1, 6.2], "optB88-vdW": [1.2, 3.1, 4.5], "RPBE": [0.9, 2.8, 4.3], "range": [2.7, 2.3, 1.9], "range_without_RPBE": [2.4, 2.0, 1.7]}}}, "in_rev-vdW-DF2": {"apart": {"Al(C2H5)(EtCp)*": "Al to 2 Al; C to 1 Al (×4)", "Al(EtCp)*": "Al to 4 Al; C to 1 Al (×4)", "C2H5*": "C to 1 Al"}, "along_the_path": {"before": {"eV_against_the_top_on_the_structures_mesh": -0.37, "parting_Al1–C2_Å": 2.18, "bonded": "Al to 4 Al; C to 1 Al (×5)"}, "top": {"eV_against_the_top_on_the_structures_mesh": 0.0, "parting_Al1–C2_Å": 3.46, "bonded": "Al to 4 Al and 1 Ni; C to 2 Al; C to 1 Al (×4)"}, "after": {"eV_against_the_top_on_the_structures_mesh": -0.9, "parting_Al1–C2_Å": 4.27, "bonded": "Al to 4 Al; C to 1 Al (×5)"}}, "at_the_top": {"bonds_to_the_slab_Å": {"Al1–Al(s)": [2.51, 2.72, 2.8, 2.95], "Al1–Ni(s)": [2.96], "C2–Al(s)": [2.26, 2.26], "C16–Al(s)": [2.1], "C17–Al(s)": [2.04], "C19–Al(s)": [2.04], "C21–Al(s)": [2.12]}, "own_bonds_Å": {"C2–C5": 1.53, "C9–C13": 1.53, "C13–C16": 1.53, "C16–C17": 1.56, "C17–C19": 1.56, "Al1–C21": 2.44, "C19–C21": 1.56, "Al1–C23": 1.96, "C16–C23": 1.53, "C21–C23": 1.53}, "bader_charge_e": -3.35, "bader_charges_e": {"Al1": 0.67, "C2": -0.76, "C5": 0.02, "C9": 0.01, "C13": 0.05, "C16": -0.55, "C17": -0.62, "C19": -0.61, "C21": -0.68, "C23": -0.62}, "work_function_eV": {"clean": 4.24, "with_it": 3.93}, "d_band_centre_of_the_bonded_atoms_when_clean_eV": -1.96, "largest_move_of_a_slab_atom_Å": 0.21, "wavenumbers_cm-1": "40i 89 102 110 129 144 156 163 177 182 188 234 235 256 267 329 355 377 388 427 494 523 606 670 692 757 793 810 866 872 893 913 936 950 957 969 987 989 1016 1049 1065 1106 1141 1145 1158 1168 1190 1206 1248 1298 1341 1349 1357 1415 1416 1429 1433 1443 2615 2843 2865 2868 2897 2898 2901 2907 2911 2955 2957 2968 2974 2998", "structure_Å": "Al1 0.00 0.00 1.75; C2 -0.60 -3.40 1.87; H3 0.45 -3.59 2.18; H4 -0.91 -4.49 1.83; C5 -1.40 -2.73 2.98; H6 -2.33 -2.27 2.61; H7 -0.82 -1.93 3.47; H8 -1.68 -3.45 3.77; C9 2.92 -1.69 3.39; H10 2.65 -2.29 2.50; H11 2.01 -1.51 3.97; H12 3.59 -2.31 4.00; C13 3.59 -0.38 2.99; H14 3.87 0.18 3.91; H15 4.56 -0.60 2.48; C16 2.76 0.55 2.12; C17 3.47 1.93 1.88; H18 4.15 2.14 2.73; C19 2.33 3.00 1.83; H20 2.44 3.72 2.66; C21 1.00 2.21 2.03; H22 0.23 2.79 2.57; C23 1.41 0.92 2.76; H24 1.44 1.00 3.86; Ni(s) 0.37 -0.12 -1.18; Al(s) 0.41 2.05 0.01; Al(s) 2.47 -0.11 0.15; Al(s) -1.86 -0.07 0.06; Al(s) 0.27 -2.26 0.12; Al(s) -1.62 -4.06 -0.04; Al(s) 4.45 1.93 0.09; Al(s) 2.43 3.96 0.04"}}, "notes": ["Whatever has over nine atoms other than H is in a wider cell than the rest. Each energy is taken against its own cell's clean slab."], "doubts": ["Some of these results are doubtful; see the notes after them."], "notes_on_the_results": {"doubts": ["Al(C2H5)(EtCp)* has a ring that lies on the slab, and holds its Al by only one carbon, so it's well on the way to splitting.", "Al(EtCp)* has a ring that lies on the slab, and holds its Al by only one carbon, so it's well on the way to splitting."]}, "run_times": ["a search for a fragment's poses with the learned potential PET-MAD (150 atoms): 3,214 s on 16 vCPUs (Intel Xeon).", "a search for a step's saddles with the learned potential PET-MAD (150 atoms): 2,345 s on 16 vCPUs (AMD EPYC).", "rev-vdW-DF2 search for a saddle and its ends in our DFT code, with the learned potential PET-MAD choosing the steps, 2 runs (150 atoms): 1,916 to 4,081 s each on 16 vCPUs (Intel Xeon).", "rev-vdW-DF2 relaxation of a slab in our DFT code (126 atoms): 69 s on 16 vCPUs (Intel Xeon).", "rev-vdW-DF2 single point on a slab in our DFT code, with a search for lower electronic states, 3 runs (126 to 150 atoms): 41 to 721 s each on 16 vCPUs (AMD EPYC).", "r²SCAN+rVV10 single point on a slab in our DFT code, with a search for lower electronic states, 2 runs (126 to 150 atoms): 311 to 321 s each on 16 vCPUs (AMD EPYC, Intel Xeon).", "optB88-vdW single point on a slab in our DFT code, with a search for lower electronic states, 2 runs (126 to 150 atoms): 123 to 259 s each on 16 vCPUs (AMD EPYC, Intel Xeon).", "RPBE single point on a slab in our DFT code, with a search for lower electronic states, 2 runs (126 to 150 atoms): 72 to 196 s each on 16 vCPUs (AMD EPYC, Intel Xeon).", "searches for saddles and their ends with a learned potential, and not DFT (150 atoms): 36 s on one shared H100.", "rev-vdW-DF2 force constants of an adsorbate by finite differences in our DFT code, 4 runs (150 atoms): 962 to 3,264 s each on 16 vCPUs (AMD EPYC, Intel Xeon)."]}